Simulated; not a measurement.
{"formula": "Tl2Fe2Br7", "space_group": "Cm", "property": "electric field gradients and quadrupole couplings", "method": {"name": "r²SCAN+U+rVV10 (U = 2.5 eV on Fe)", "program": "dft", "known_error": "In our tests on 74 crystals, none a known magnet or with a U, 83 quadrupole couplings lay typically 10% from the measured ones, but small ones can be far off, and in four salts with nearly degenerate d orbitals Fe's Mössbauer splittings were mostly 1.6 to 3 times too large."}, "notes": ["The gradients are for atoms at rest. Vzz is the tensor's principal value of largest size. A coupling is the size of eQVzz/h, for the isotope's tabulated quadrupole moment Q (Stone, IAEA, INDC(NDS)-0833, 2021). A site's number counts its element's sites in the structure's order.", "Spin–orbit coupling is left out, which can move the gradients at and beside Tl. In our tests it moved some heavy elements' by next to nothing, and Bi's in Bi₂Se₃ by over half.", "We haven't compared a gradient at Tl with measurement, so the known error doesn't cover it.", "The gradients are those of the magnetic state, whose order, uneven filling of the orbitals or slight distortion can give a site a gradient or an asymmetry that the structure's symmetry forbids. Where it makes a site's atoms differ, the largest is given. An NQR line leaves out the hyperfine field of that order, which would split it.", "The remaining notes are on the crystal's structure and ground state.", "In our tests on five chlorides and bromides, the gap in r²SCAN with a U was up to 1.5 eV too narrow.", "r²SCAN+U+rVV10 can choose the wrong magnetic order, or give one to a crystal that really has none.", "With a U, an order of the d orbitals can distort a crystal far more than it really does."], "caution": "Some of these results are doubtful; see the notes after them.", "values": {"sites": {"Tl": {"Vzz_1e21_V_per_m2": -6.06, "asymmetry": 0.54}, "Fe1": {"Vzz_1e21_V_per_m2": -6.46, "asymmetry": 0.21}, "Fe2": {"Vzz_1e21_V_per_m2": -0.56, "asymmetry": 0.81}, "Br1": {"Vzz_1e21_V_per_m2": 15.3, "asymmetry": 0.5, "Vzz_axis": "along c (towards a neighbouring Fe)", "isotope": "79Br", "quadrupole_coupling_size_MHz": 114, "highest_NQR_line_MHz": 59.6}, "Br2": {"Vzz_1e21_V_per_m2": 19.2, "asymmetry": 0.13, "Vzz_axis": "towards a neighbouring Fe", "isotope": "79Br", "quadrupole_coupling_size_MHz": 144, "highest_NQR_line_MHz": 72.0}, "Br3": {"Vzz_1e21_V_per_m2": 20.1, "asymmetry": 0.15, "Vzz_axis": "towards a neighbouring Fe", "isotope": "79Br", "quadrupole_coupling_size_MHz": 150, "highest_NQR_line_MHz": 75.1}, "Br4": {"Vzz_1e21_V_per_m2": 17.5, "asymmetry": 0.41, "Vzz_axis": "towards a neighbouring Fe", "isotope": "79Br", "quadrupole_coupling_size_MHz": 131, "highest_NQR_line_MHz": 67.1}, "Br5": {"Vzz_1e21_V_per_m2": 20.8, "asymmetry": 0.24, "Vzz_axis": "towards a neighbouring Fe", "isotope": "79Br", "quadrupole_coupling_size_MHz": 156, "highest_NQR_line_MHz": 78.6}}}, "structure": {"cell": {"a": 10.752, "b": 11.241, "c": 6.847, "beta": 110.28}, "sites": [["Tl", "4b", 0, 0.2434, 0], ["Fe", "2a", 0.1609, 0, 0.5513], ["Fe", "2a", 0.745, 0, 0.4186], ["Br", "2a", 0.1536, 0, 0.2008], ["Br", "2a", 0.5115, 0, 0.2859], ["Br", "2a", 0.8217, 0, 0.7856], ["Br", "4b", 0.1821, 0.187, 0.7185], ["Br", "4b", 0.3202, 0.3265, 0.3008]], "relaxed_in": "r²SCAN+U+rVV10 (U = 2.5 eV on Fe)", "starting_structure": "a calculated one from the Alexandria database"}, "ground_state": {"method": "r²SCAN+U+rVV10", "program": "dft", "energy_above_hull_meV_per_atom": 88, "magnetic_order": "ferrimagnetic", "kind_of_order_is_decided_in_this_method": false}, "notes_on_the_results": {"notes": ["By Löwdin's projections, Br2's p orbital along the axis of Vzz holds 1.71 electrons, and the two across it 1.86 each on average; Br3's p orbital along the axis of Vzz holds 1.71 electrons, and the two across it 1.86 each on average; Br5's p orbital along the axis of Vzz holds 1.70 electrons, and the two across it 1.87 each on average. These counts move charge from anions to cations, so they compare only between sites with like neighbours, and to about 0.03 electron. In our tests an imbalance of under 0.2 electron followed the gradient poorly.", "Where the asymmetry is near 1, Vzz's sign and axis say little.", "The remaining notes are on the crystal's structure and ground state.", "The crystal's relaxation moved far from the starting structure.", "The crystal's relaxation began in space group C2/m with 11 atoms in the primitive cell, and didn't keep that symmetry.", "The magnetic order is undecided, since the order that was lowest in rougher runs has no final run on this structure.", "The pattern of the opposed spins is in doubt, since the order that was lowest in rougher runs seems to lack a change of structure by which the ground state gained.", "Against the structure on which the magnetic orders were first compared, the lowest one's relaxation shifts atoms by up to 1.42 Å.", "The electrons with a U may settle in several states, and this is the lowest that a search found in this cell."]}, "run_times": {"this_property": ["r²SCAN+U+rVV10 single point with electric field gradients (11 atoms, 96 k-points, spin-polarised): 50 s on 16 vCPUs (Intel Xeon).", "r²SCAN+U+rVV10 single point (11 atoms, 96 k-points, spin-polarised): 84 s on 16 vCPUs (Intel Xeon).", "Together these used 36 vCPU-minutes."]}}